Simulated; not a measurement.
{"formula": "Mo2BC", "space_group": "Cmcm", "property": "vacancy", "of": {"defect": "C vacancy", "charge": 0}, "method": {"name": "r²SCAN supercell, relaxed in a fixed cell", "program": "dft", "known_error": "In 25 pure metals the vacancy's energy was 0.3 eV from the measured one on average and up to 1.1 eV off; no alloy or metallic compound was checked, and of magnetic compounds only two oxides, whose O vacancies were 0.3 and 0.9 eV too high."}, "notes": ["It is in a supercell of 72 atoms that repeats every 9.3 Å."], "structure": {"cell": {"a": 3.098, "b": 17.408, "c": 3.065}, "sites": [["Mo", "4c", 0, 0.0718, 0.25], ["Mo", "4c", 0, 0.3153, 0.25], ["B", "4c", 0, 0.4716, 0.25], ["C", "4c", 0, 0.1914, 0.25]], "relaxed_in": "r²SCAN", "starting_structure": "a calculated one from the Materials Project"}, "values": {"formation_energy_with_its_atom_put_in_its_element_eV": -0.02, "the_same_with_no_atom_moved_eV": 0.15, "element_as": "graphite (space group P6_3/mmc)", "change_of_net_moment_muB": 0.0}, "ground_state": {"method": "r²SCAN", "program": "dft", "energy_above_hull_meV_per_atom": 63, "magnetic_order": "none"}, "notes_on_the_results": {"notes": ["Since its energy is below zero, the perfect crystal would give up some C to the element. The energy with no atom moved is rough, since it adds the gain by relaxing as found on the relaxation's coarser k-points.", "Relaxing moves the nearest atoms: 6 Mo by 0.02 to 0.14 Å inwards.", "The final run's finer k-points raised the vacancy's energy by 0.09 eV, which is included. A learned potential (PET-OMat) gave DFT its first guess, and found no other low minimum by pushing the atoms around this vacancy."]}, "run_times": {"this_property": ["The learned potential PET-OMat, relaxations of a supercell with a vacancy (71 atoms, 1 defect position): 37 s on 16 vCPUs (Intel Xeon).", "r²SCAN relaxation in a fixed cell, 2 runs (3×3×3 k-mesh): 25 s (72 atoms, 5 steps) and 56 s (71 atoms, 6 steps) on 16 vCPUs (AMD EPYC).", "r²SCAN single point, 4 runs: from 9 s (8 atoms, 243 k-points) to 3.5 min (71 atoms, 3×3×3 k-mesh, spin-polarised) on 4 vCPUs, summing to 7.5 min.", "r²SCAN single point, 2 runs: 27 s (8 atoms, 2,160 k-points) and 1.9 min (71 atoms, 240 k-points) on 16 vCPUs (AMD EPYC).", "Together these used 99 vCPU-minutes.", "Its runs, timed or not, include those on the perfect crystal, but not any shared ones behind its element's energy."]}}